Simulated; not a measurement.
{"molecule": "Mo(C4H6)(CO)4", "what": "How (butadiene)tetracarbonylmolybdenum ionises, takes up an electron and breaks into ions, in the gas", "formula": "C8H6MoO4", "ligands": {"C4H6": "butadiene", "CO": "carbonyl"}, "about": "Each species is calculated as one molecule in vacuum, in its lowest form found. Molecules are chosen to fill series, and some have never been made.", "series": ["The ions of Mo(CO)4L (L neutral), in the gas", "The ions of Mo(C4H6)(CO)ₙ, in the gas", "Ions by the loss of L from Mo(CO)4L (L neutral), in the gas", "Ions by the loss of C4H6 from Mo(C4H6)(CO)ₙ, in the gas", "Ions by the loss of CO from Mo(CO)4L (L neutral), in the gas", "Ions by the loss of CO from Mo(C4H6)(CO)ₙ, in the gas"], "method": {"program": "PySCF 2.15.1, with density fitting. Our own code converges most of its orbitals, by direct minimisation, moves the atoms, and does some of its sums in a faster order.", "structures": "Relaxed in ωB97X-D3(BJ) and def2-TZVP (def2-SVP on C and H past 12 atoms), with core potentials beyond Kr, and with diffuse s and p functions for an anion. Differences of its forces gave the harmonic vibrations. Hirshfeld's charges and spins rest on spherical, spin-restricted Hartree–Fock atoms in their ground configurations, with fractional fillings.", "search": "A neutral's shapes, conformers and spins were searched with the learned potential OrbMol-v2, and then with DFT. Each ion was relaxed in its likely spins, first in def2-SVP, from the neutral's structure, from forms that the potential proposed and, with up to 8 atoms, from stretched and bent ones. It's the lowest form that any start reached, even if its bonds changed. Other isomers weren't searched for, and may lie lower. For Mo(C4H6)(CO)4⁻, a low form with other bonds that the search had passed over was then tried in ωB97M-V. Whatever its spin, such a further form is given only if, with the shared terms, it's over 0.05 eV below the first in ωB97M-V, and below it in another functional too.", "energies": "Differences of single points on those structures, with all electrons and scalar relativity (X2C), in x2c-TZVPPall with diffuse s, p and d functions (on H, x2c-TZVPall with a diffuse s). Each electronic state is the lowest found in ωB97X-D3(BJ), and the other methods start from it. Open shells are unrestricted, and so is a singlet where that was found to lower it. The main method is ωB97M-V, whose VV10 term is added after convergence, and B2GP-PLYP is a double hybrid. Each species has the spin that is lowest in ωB97M-V, unless all three other functionals put another lower. PBE0, and r²SCAN more so, tend to spread a hole or an extra electron too widely, which makes such ions too stable. An anion counts only if it holds its electron, in ωB97M-V and at its own structure, since the energy of one that doesn't depends on the basis.", "shared_terms": "Every method's value includes the same spin–orbit shift, from two-component X2C with Boettger's screening, in a split-valence basis, with 30% exact and 70% non-collinear Slater exchange, whose spin part is scaled where a transition metal's spin would otherwise change. In tests that scaling itself lowered a state by up to 0.14 eV (2% of an ionisation energy), and which states had it isn't recorded. The shift can also miss much of a degenerate level's lowering, which matters most in small radicals of heavy metals. Adiabatic values and thresholds are for 0 K, with the same unscaled zero-point energies. Vertical ones have none. An affinity is positive where the anion lies below the neutral.", "neutrals_whose_search_was_refined_in_PBE0-D3(BJ)_in_dft": ["Mo(C4H6)(CO)4", "Mo(CO)4", "1,3-C4H6", "Mo(C4H6)(CO)3", "CO"]}, "checks_against_measurements": ["On 24 measured vertical ionisation energies of transition metals' compounds (d⁰ and d¹⁰ halides and oxides, metallocenes and two carbonyls), ωB97M-V is off by a mean of 0.22 eV (2.3%), which passes the limit of 5% that was set beforehand, as do its trends. It had no case like this one, so this counts as unchecked.", "On 23 measured adiabatic ionisation energies of transition metals' compounds (small oxides, carbonyls, Cp compounds and three monofluorides), ωB97M-V is off by a mean of 0.22 eV (2.9%), which passes the limit of 5% that was set beforehand, as do its trends. It had no case like this one, so this counts as unchecked.", "On 36 measured adiabatic electron affinities of transition metals' compounds (mostly oxides and carbonyls, with only two halides), ωB97M-V is off by a mean of 0.20 eV (9.8%), which passes the limit of 12% that was set beforehand, as do its trends. It had no case like this one, so this counts as unchecked.", "On 14 measured vertical detachment energies (two thirds of them of metal halides' closed-shell anions), ωB97M-V is off by a mean of 0.13 eV (2.7%), but that is too few to judge. It gave no value for 1 more. Its mean signed error is -2.0%, and its largest is 0.22 eV. Its differences between related molecules are 17% off, and 5 of the 5 that are clearly not zero have the right sign. The other methods' mean errors are PBE0-D3(BJ) 11.1% on 14, r²SCAN-D4 15.0% on 14, B2GP-PLYP-D3(BJ) 5.4% on 14, CCSD(T) 1.2% on 14.", "On 16 measured thresholds of dissociative ionisation (of halomethanes, three hydrides and three carbonyls), ωB97M-V is off by a mean of 0.25 eV (2.1%), which passes the limit of 3% that was set beforehand, as do its trends. It had no case like this one, so this counts as unchecked.", "Vertical affinities and the other thresholds have no check of their own."], "check_of_the_search": "120 of these molecules, of up to 25 atoms, were drawn at random and calculated again from other starts, with twice the search. Of 63 main-group ones, 59 kept their ionisation energies and adiabatic affinity within 0.05 eV (about 0.5% of an ionisation energy), and in 1 a value changed by over 0.2 eV or only one search found the ion. Of 57 with a transition metal, 54 kept their ionisation energies and adiabatic affinity within 0.05 eV (about 0.5% of an ionisation energy), and in none a value changed by over 0.2 eV or only one search found the ion.", "check_in_a_second_code": "Psi4 1.11 repeated ωB97M-V's single points for 56 small molecules drawn at random, from its own first guess and with no search for the electronic state. Of 99 adiabatic ionisation energies and affinities, 88 agree within 0.02 eV (about 0.2% of an ionisation energy, or 1% of an affinity), and 9 differ by over 0.1 eV. In 8 of those Psi4's total energies are the higher, as they would be if it stopped in a higher state. The median difference is 0.3 meV. ", "doubts": ["Some of these results are doubtful; see the notes after them."], "ionisation": {"vertical_ionisation_energy": {"eV": {"ωB97M-V": 7.49, "PBE0-D3(BJ)": 7.7, "r²SCAN-D4": 7.78, "B2GP-PLYP-D3(BJ)": 7.81}, "agreement": "They agree on its sign, and span 0.32 eV (4% of ωB97M-V's).", "of_which_eV": {"spin–orbit": 0.0}}, "adiabatic_ionisation_energy": {"eV": {"ωB97M-V": 7.16, "PBE0-D3(BJ)": 7.48, "r²SCAN-D4": 7.62, "B2GP-PLYP-D3(BJ)": 7.61}, "agreement": "They agree on its sign, and span 0.46 eV (6% of ωB97M-V's).", "of_which_eV": {"zero-point": -0.01, "spin–orbit": 0.0}}, "the_ion's_relaxation_from_the_neutral's_structure_in_ωB97M-V_eV": -0.32, "the_orbital_that_is_emptied_in_ωB97M-V": {"percent_on": {"Mo 4d": 65, "O 2p": 16, "C 2p": 14}, "rms_radius_Å": 1.8, "without_that_electron_it_is_a": "doublet"}}, "attachment": {"vertical_electron_affinity": {"eV": {"ωB97M-V": 0.32, "PBE0-D3(BJ)": 0.59, "r²SCAN-D4": 0.7, "B2GP-PLYP-D3(BJ)": 0.43}, "agreement": "They agree on its sign, and span 0.38 eV (119% of ωB97M-V's).", "of_which_eV": {"spin–orbit": 0.0}}, "adiabatic_electron_affinity": {"the_ion_is": "rearranged", "eV": {"ωB97M-V": 0.72, "PBE0-D3(BJ)": 1.05, "r²SCAN-D4": 1.23, "B2GP-PLYP-D3(BJ)": 0.96}, "agreement": "They agree on its sign, and span 0.51 eV (71% of ωB97M-V's).", "of_which_eV": {"zero-point": 0.11, "spin–orbit": 0.0}}, "anion's_vertical_detachment_energy": {"the_ion_is": "rearranged", "eV": {"ωB97M-V": 1.83, "PBE0-D3(BJ)": 1.99, "r²SCAN-D4": 2.05, "B2GP-PLYP-D3(BJ)": 1.86}, "agreement": "They agree on its sign, and span 0.22 eV (12% of ωB97M-V's).", "of_which_eV": {"spin–orbit": 0.0}}, "the_ion's_relaxation_from_the_neutral's_structure_in_ωB97M-V_eV": -0.29, "the_extra_electron's_orbital_in_the_relaxed_anion_in_ωB97M-V": {"percent_on": {"C 2p": 72, "Mo 4d": 15, "O 2p": 5, "beyond the free atoms' filled and partly filled shells": 4}, "rms_radius_Å": 2.4, "without_that_electron_it_is_a": "singlet"}, "notes": ["Mo(C4H6)(CO)4⁻ has 1 stretched or broken Mo–C bond (3.33 Å).", "A spectrum is unlikely to show the adiabatic value, since that form is so unlike the neutral, and a barrier may lie between them.", "In ωB97M-V a doublet form of Mo(C4H6)(CO)4⁻ with the neutral's bonds lies 0.05 eV higher at 0 K, and gives an affinity of 0.67 eV."]}, "breaking": {"a_threshold_is": "The least energy that an electron has to bring, for two parts at rest in their lowest forms. An ion can appear later than that, since no barrier or rate of breaking is calculated, and attachment happens only at the molecule's resonances, which aren't calculated either. A negative threshold means that the step gives out energy. To break a bond into neutrals or an ion pair, an electron usually has to excite the molecule first, which can take several eV more than the energy given. Only the breaks that are listed were calculated, and another, such as one within a ligand or the loss of H2 or HX, may need less.", "breaks": [{"parts": [{"species": "Mo(CO)4", "name": "tetracarbonylmolybdenum", "spins": {"Mo(CO)4": "singlet"}, "notes": ["Its ions weren't calculated here."]}, {"species": "1,3-C4H6", "name": "1,3-butadiene", "spins": {"1,3-C4H6": "singlet", "1,3-C4H6⁺": "doublet"}, "in_ωB97M-V_eV": {"adiabatic ionisation energy": 8.76}, "notes": ["No form of 1,3-C4H6⁻ was found that holds its electron and lies less than 1 eV above 1,3-C4H6, in ωB97X-D3(BJ) and without zero-point energy."]}], "thresholds": [{"bond dissociation energy at 0 K": "Mo(C4H6)(CO)4 → Mo(CO)4 + 1,3-C4H6", "eV": {"ωB97M-V": 2.13, "PBE0-D3(BJ)": 2.08, "r²SCAN-D4": 2.02, "B2GP-PLYP-D3(BJ)": 2.24}, "agreement": "They agree on its sign, and span 0.22 eV (10% of ωB97M-V's).", "of_which_eV": {"zero-point": -0.1, "spin–orbit": 0.0}}, {"dissociative ionisation": "e⁻ + Mo(C4H6)(CO)4 → Mo(CO)4 + 1,3-C4H6⁺ + 2 e⁻", "eV": {"ωB97M-V": 10.89, "PBE0-D3(BJ)": 10.76, "r²SCAN-D4": 10.64, "B2GP-PLYP-D3(BJ)": 11.05}, "agreement": "They agree on its sign, and span 0.41 eV (4% of ωB97M-V's).", "of_which_eV": {"zero-point": -0.12, "spin–orbit": 0.0}, "dissociation_energy_of_Mo(C4H6)(CO)4⁺_into_these_in_ωB97M-V_eV": 3.72}]}, {"parts": [{"species": "Mo(C4H6)(CO)3", "name": "(butadiene)tricarbonylmolybdenum", "spins": {"Mo(C4H6)(CO)3": "singlet", "Mo(C4H6)(CO)3⁺": "doublet", "Mo(C4H6)(CO)3⁻": "doublet"}, "in_ωB97M-V_eV": {"adiabatic ionisation energy": 7.18, "adiabatic electron affinity": 1.59}}, {"species": "CO", "name": "carbon monoxide", "spins": {"CO": "singlet", "CO⁺": "doublet"}, "in_ωB97M-V_eV": {"adiabatic ionisation energy": 14.21}, "notes": ["No form of CO⁻ was found that holds its electron and lies less than 1 eV above CO, in ωB97X-D3(BJ) and without zero-point energy."]}], "thresholds": [{"bond dissociation energy at 0 K": "Mo(C4H6)(CO)4 → Mo(C4H6)(CO)3 + CO", "eV": {"ωB97M-V": 1.26, "PBE0-D3(BJ)": 1.43, "r²SCAN-D4": 1.43, "B2GP-PLYP-D3(BJ)": 1.42}, "agreement": "They agree on its sign, and span 0.17 eV (13% of ωB97M-V's).", "of_which_eV": {"zero-point": -0.12, "spin–orbit": 0.0}}, {"dissociative ionisation": "e⁻ + Mo(C4H6)(CO)4 → Mo(C4H6)(CO)3⁺ + CO + 2 e⁻", "eV": {"ωB97M-V": 8.45, "PBE0-D3(BJ)": 8.9, "r²SCAN-D4": 9.01, "B2GP-PLYP-D3(BJ)": 9.04}, "agreement": "They agree on its sign, and span 0.59 eV (7% of ωB97M-V's).", "of_which_eV": {"zero-point": -0.14, "spin–orbit": 0.0}, "dissociation_energy_of_Mo(C4H6)(CO)4⁺_into_these_in_ωB97M-V_eV": 1.28}, {"dissociative ionisation": "e⁻ + Mo(C4H6)(CO)4 → Mo(C4H6)(CO)3 + CO⁺ + 2 e⁻", "eV": {"ωB97M-V": 15.48, "PBE0-D3(BJ)": 15.41, "r²SCAN-D4": 15.26, "B2GP-PLYP-D3(BJ)": 15.45}, "agreement": "They agree on its sign, and span 0.22 eV (1% of ωB97M-V's).", "of_which_eV": {"zero-point": -0.11, "spin–orbit": 0.0}, "dissociation_energy_of_Mo(C4H6)(CO)4⁺_into_these_in_ωB97M-V_eV": 8.31}, {"dissociative attachment": "e⁻ + Mo(C4H6)(CO)4 → Mo(C4H6)(CO)3⁻ + CO", "eV": {"ωB97M-V": -0.33, "PBE0-D3(BJ)": -0.29, "r²SCAN-D4": -0.36, "B2GP-PLYP-D3(BJ)": -0.27}, "agreement": "They agree on its sign, and span 0.09 eV (27% of ωB97M-V's).", "of_which_eV": {"zero-point": -0.17, "spin–orbit": 0.0}, "dissociation_energy_of_Mo(C4H6)(CO)4⁻_into_these_in_ωB97M-V_eV": 0.39}, {"ion pair": "e⁻ + Mo(C4H6)(CO)4 → Mo(C4H6)(CO)3⁻ + CO⁺ + e⁻", "eV": {"ωB97M-V": 13.88, "PBE0-D3(BJ)": 13.69, "r²SCAN-D4": 13.47, "B2GP-PLYP-D3(BJ)": 13.75}, "agreement": "They agree on its sign, and span 0.41 eV (3% of ωB97M-V's).", "of_which_eV": {"zero-point": -0.16, "spin–orbit": 0.0}}]}], "notes": ["Some or all of the channels that give an ion of Mo(CO)4 are missing here, and they may need much less than those given."]}, "structures": [{"species": "Mo(C4H6)(CO)4", "spin": "singlet", "in_ωB97X-D3(BJ)": {"parts": [{"part": "Mo", "count": 1, "Hirshfeld_charge_e": 0.26}, {"part": "C4H6", "count": 1, "distances_Å": {"Mo–C": [2.281, 2.281, 2.382, 2.383]}, "Hirshfeld_charge_e": -0.02}, {"part": "CO", "count": 1, "distances_Å": {"Mo–C": 2.034}, "Hirshfeld_charge_e": -0.06}, {"part": "CO", "count": 1, "distances_Å": {"Mo–C": 2.064}, "Hirshfeld_charge_e": -0.01}, {"part": "CO", "count": 2, "distances_Å": {"Mo–C": 2.007}, "Hirshfeld_charge_e": -0.08}], "angles_degrees": {"C–Mo–C": [83, 86, 99, 163], "C–Mo–C4H6": [97, 100, 131]}, "zero_point_energy_eV": 3.343, "atoms_Å": "Mo 0.000 0.000 0.000; C 0.430 2.327 -0.275; C -0.218 2.068 0.936; C 0.375 1.182 1.914; C 1.607 0.570 1.665; H 1.519 2.389 -0.322; H -0.106 2.882 -1.048; H -1.236 2.425 1.108; H -0.216 0.902 2.789; H 2.387 1.091 1.108; H 1.958 -0.201 2.355; C -1.836 -0.346 0.804; O -2.878 -0.611 1.196; C 1.705 -0.127 -1.157; O 2.630 -0.228 -1.815; C -1.007 -0.101 -1.734; O -1.579 -0.108 -2.727; C 0.251 -1.966 0.320; O 0.426 -3.076 0.543"}}, {"species": "Mo(C4H6)(CO)4⁺", "spin": "doublet", "⟨S²⟩_in_ωB97M-V": 0.76, "starts_relaxed": {"by the learned potential": 31, "by DFT": 2}, "in_ωB97X-D3(BJ)": {"parts": [{"part": "Mo", "count": 1, "Hirshfeld_charge_e": 0.39, "Hirshfeld_spin": 0.72}, {"part": "C4H6", "count": 1, "distances_Å": {"Mo–C": [2.273, 2.273, 2.364, 2.364]}, "Hirshfeld_charge_e": 0.23, "Hirshfeld_spin": 0.02}, {"part": "CO", "count": 1, "distances_Å": {"Mo–C": 2.09}, "Hirshfeld_charge_e": 0.08, "Hirshfeld_spin": 0.05}, {"part": "CO", "count": 1, "distances_Å": {"Mo–C": 2.082}, "Hirshfeld_charge_e": 0.08, "Hirshfeld_spin": 0.0}, {"part": "CO", "count": 2, "distances_Å": {"Mo–C": 2.106}, "Hirshfeld_charge_e": 0.12, "Hirshfeld_spin": 0.11}], "angles_degrees": {"C–Mo–C": [84, 89, 106, 168], "C–Mo–C4H6": [96, 127]}, "zero_point_energy_eV": 3.334, "atoms_Å": "Mo 0.000 0.000 0.000; C 0.428 2.306 -0.294; C -0.209 2.066 0.926; C 0.386 1.178 1.905; C 1.605 0.550 1.646; H 1.516 2.367 -0.361; H -0.118 2.851 -1.069; H -1.222 2.438 1.105; H -0.199 0.911 2.790; H 2.395 1.056 1.087; H 1.947 -0.230 2.331; C -1.866 -0.244 0.909; O -2.881 -0.395 1.384; C 1.730 -0.114 -1.153; O 2.660 -0.192 -1.791; C -0.970 0.044 -1.869; O -1.457 0.145 -2.882; C 0.408 -2.026 0.411; O 0.688 -3.086 0.676"}}, {"species": "Mo(C4H6)(CO)4⁻", "spin": "doublet", "⟨S²⟩_in_ωB97M-V": 0.78, "spins_relaxed": ["doublet", "quartet"], "starts_relaxed": {"by the learned potential": 27, "by DFT": 4}, "in_ωB97X-D3(BJ)": {"parts": [{"part": "Mo", "count": 1, "Hirshfeld_charge_e": 0.24, "Hirshfeld_spin": 0.13}, {"part": "C4H6", "count": 1, "distances_Å": {"Mo–C": [2.343, 2.387, 2.669, 3.333]}, "Hirshfeld_charge_e": -0.42, "Hirshfeld_spin": 0.71}, {"part": "CO", "count": 1, "distances_Å": {"Mo–C": 2.02}, "Hirshfeld_charge_e": -0.18, "Hirshfeld_spin": 0.02}, {"part": "CO", "count": 1, "distances_Å": {"Mo–C": 2.04}, "Hirshfeld_charge_e": -0.14, "Hirshfeld_spin": 0.04}, {"part": "CO", "count": 1, "distances_Å": {"Mo–C": 1.966}, "Hirshfeld_charge_e": -0.26, "Hirshfeld_spin": 0.1}, {"part": "CO", "count": 1, "distances_Å": {"Mo–C": 1.941}, "Hirshfeld_charge_e": -0.25, "Hirshfeld_spin": 0.0}], "angles_degrees": {"C–Mo–C": [86, 87, 88, 93, 171], "C–Mo–C4H6": [85, 104, 126, 139]}, "zero_point_energy_eV": 3.231, "atoms_Å": "Mo 0.000 0.000 0.000; C 0.357 3.154 -1.016; C -0.446 2.631 0.005; C -0.004 2.004 1.213; C 1.269 1.422 1.436; H 1.445 3.049 -1.001; H -0.095 3.594 -1.909; H -1.521 2.841 -0.047; H -0.751 1.913 2.008; H 2.139 1.773 0.873; H 1.489 1.041 2.437; C -1.548 -0.510 1.193; O -2.442 -0.893 1.821; C 1.527 0.226 -1.334; O 2.386 0.241 -2.103; C -1.038 -0.797 -1.467; O -1.630 -1.284 -2.346; C 0.788 -1.700 0.506; O 1.257 -2.713 0.841"}}], "notes_on_the_results": {"doubts": ["ωB97M-V lies 0.46 eV outside the other functionals' range for e⁻ + Mo(C4H6)(CO)4 → Mo(C4H6)(CO)3⁺ + CO + 2 e⁻ (and over 0.3 eV for the adiabatic ionisation energy), so the main value is unsure. In smaller compounds of transition metals where it did so, CCSD(T) usually lay towards the others."]}, "run_times": ["ωB97X-D3(BJ) relaxations of a neutral species, with its vibrations, and its single points in four functionals and with spin–orbit coupling, and its ions at that structure, its Hartree–Fock orbitals and its dipole in small fields, in PySCF, 2 runs (17 to 19 atoms): 1,592 to 2,561 s each on 16 vCPUs (AMD EPYC).", "search over the ions' shapes, conformers and spins, with the learned potential OrbMol-v2, 3 runs (10 to 19 atoms): 75 to 193 s each on 4 vCPUs (AMD EPYC, Intel Xeon).", "ωB97X-D3(BJ) relaxations of a cation, with its vibrations, and its single points in four functionals and with spin–orbit coupling, in PySCF, 2 runs (17 to 19 atoms): 1,495 to 1,787 s each on 16 vCPUs (AMD EPYC).", "ωB97X-D3(BJ) relaxations of an anion, with its vibrations, and its single points in four functionals and with spin–orbit coupling, in PySCF, 2 runs (17 to 19 atoms): 1,739 to 4,300 s each on 16 vCPUs (AMD EPYC, Intel Xeon).", "ωB97X-D3(BJ) relaxations of an anion, with its vibrations, and its single points in four functionals and with spin–orbit coupling, in PySCF (19 atoms): 1,854 s on 8 vCPUs (AMD EPYC).", "ωB97X-D3(BJ) relaxations of a neutral species, with its vibrations, and its single points in four functionals and with spin–orbit coupling, in PySCF (9 atoms): 640 s on 8 vCPUs (AMD EPYC).", "ωB97X-D3(BJ) relaxations of a neutral species, with its vibrations, and its single points in four functionals and with spin–orbit coupling, and its ions at that structure, its Hartree–Fock orbitals and its dipole in small fields, in PySCF, 2 runs (2 to 10 atoms): 21 to 207 s each on 4 vCPUs (AMD EPYC).", "ωB97X-D3(BJ) relaxations of a cation, with its vibrations, and its single points in four functionals and with spin–orbit coupling, in PySCF, 2 runs (2 to 10 atoms): 26 to 285 s each on 4 vCPUs (AMD EPYC).", "ωB97X-D3(BJ) relaxations of an anion, in PySCF, 2 runs (2 to 10 atoms): 14 to 63 s each on 4 vCPUs (AMD EPYC)."]}